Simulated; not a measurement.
{"formula": "PtSiSb", "space_group": "Pbca", "property": "point defect", "of": {"defect": "Te on Sb's site"}, "method": {"name": "DD-RSH-CAM supercell at one k-point, with the atoms held where r²SCAN left them after a search in PBEsol, and corrected for its size", "program": "VASP 6.6.1, with our DFT code for the band gap and the permittivities, and pydefect 0.10.1 for the correction", "known_error": "Seventeen donors' levels were 0.19 eV from measured ones on average, but the six deeper than 0.1 eV were 0.4 off and the worst 1.7."}, "notes": ["Only the nearest neighbours are listed, so longer bonds may be left out.", "A shallow level's depth isn't the hybrid's own, since the model takes its mass and permittivity from the study in r²SCAN."], "caution": "Some of these results are doubtful; see the notes after them.", "values": {"host_band_gap_eV": 0.16, "stable_charges": [1, 0], "transition_levels": [{"charges": "+1/0", "above_valence_band_eV": 0.16, "below_conduction_band_eV": 0.0, "kind": "shallow donor"}]}, "structure": {"cell": {"a": 6.358, "b": 6.375, "c": 11.552}, "sites": [["Pt", "8c", 0.0114, 0.1188, 0.1064], ["Si", "8c", 0.1449, 0.7344, 0.5739], ["Sb", "8c", 0.1161, 0.0066, 0.3271]], "relaxed_in": "r²SCAN", "starting_structure": "a measured one from the Crystallography Open Database"}, "ground_state": {"method": "r²SCAN", "program": "our DFT code", "energy_above_hull_meV_per_atom": 0, "magnetic_order": "none"}, "notes_on_the_results": {"notes": ["Those differ slightly, which adds to the error of any difference between the runs, and can by itself fail a check.", "Charges from +1 to −1 were calculated, in a supercell of 96 atoms whose images lie 12.8 Å apart. There, at one mean-value k-point, away from Γ, VASP relaxed ten defect structures with PBEsol, and then, with r²SCAN, the best at each charge that the defect held. A relaxation stops, often at its first step in the second functional, once it is predicted to gain under 4 meV more in the first or 8 meV in the second, and that gain is counted. One that runs out of steps may have up to 50 meV left. The size correction (after Kumagai and Oba) uses a static permittivity of 27 to 30 by axis, from our DFT code's perturbation theory with r²SCAN. That functional gives this crystal a direct gap of only 0.39 eV, so the permittivity is a rough one, from a coarse k-mesh that avoids the points of high symmetry.", "VASP then ran DD-RSH-CAM on two of the defect's structures and on the perfect cell, with the atoms held. Those are the states that were stable in r²SCAN or might become so, and the hybrid hasn't tested any other charge. The valence-band top is the perfect cell's highest level, moved by r²SCAN's step from its k-point to the true top, and the gap of 0.2 eV is DD-RSH-CAM's by our DFT code. These values leave out spin–orbit coupling, which widens the ground state's gap by 0.02 eV. DD-RSH-CAM's share of exact exchange falls from 100% at short range to 4% at long range, which is the inverse of the crystal's electronic permittivity, and is half way between at 0.4 Å. Where a band edge is made of d levels whose shell isn't full, DD-RSH-CAM's gap can be far too wide: by 1 to 3 eV in the monoxides from MnO to NiO (Liu et al., 2020, J. Phys.: Condens. Matter 32, 015502). In our tests it is 0.7 eV too wide in TiO₂, whose shell is empty, and in LiCoO₂, whose cobalt has no moment, it is 6.5 eV where HSE06 gives 4.2.", "As the Fermi level rises through the gap, the defect's charge goes from +1 to 0. (+1/0) is shallow: no deeper state of its electron was found, and a hydrogen-like model with a calculated band mass of 0.51 free-electron masses binds it by under 0.01 eV. No negative state was found to be stable in the gap.", "Counting from the valence-band top, the study from r²SCAN's energies, in HSE06's gap of 0.4 eV, has (+1/0) shallow, under 0.01 eV from the conduction-band bottom by a hydrogen-like model.", "At a charge of +1, it has 1 Si at 2.65 Å and 3 Pt at 2.70 to 2.74 Å, where Sb had 1 Si at 2.61 Å and 3 Pt at 2.72 Å.", "In DD-RSH-CAM some of the charge is in a band at a charge of 0, so that state is left out.", "This method can miss carriers that trap themselves on low-spin Co in its oxides, so it may miss one on Pt here, and a shallow level may in truth be deep. At a charge of −1 the extra electrons spread widely from each of the search's usual starting structures that settled in PBEsol, whose conduction band lies too low. So four distorted starting structures were relaxed again at a k-point where that band lies 0.26 eV higher. None gave a settled structure with those electrons localised in the gap. A DX centre isn't ruled out.", "These further numbers aren't settled. A state at a charge of 0 isn't counted, since some of the charge is in a band. If it is counted, then by DD-RSH-CAM's own states, at +1 and 0, (+1/0) lies 0.09 eV inside the conduction band. The energy of so spread an electron depends on the cell. At its one k-point, the perfect crystal's lowest empty level lies 0.27 eV above the conduction-band bottom, and the electron gains up to 0.06 eV by exchange with itself.", "The remaining notes are on the crystal's structure and ground state.", "The ground state's band edges weren't searched for again with spin–orbit coupling, so its gap with that may be too wide.", "Without spin–orbit coupling, a narrow gap in r²SCAN of a compound of Sb, Te, Hg or Tl can be too wide as well as too narrow."]}, "run_times": {"this_property": ["Our DFT code, r²SCAN DFPT permittivity and Born charges with their ground state (24 atoms, 90 k-points, further k-points of its own for the field's response): 2.4 min on 16 vCPUs (AMD EPYC).", "Our DFT code, RPA@r²SCAN dielectric matrix at one q-point with its ground state (24 atoms, 2 k-points, 1,953 empty bands, 150 eV screening cutoff): 99 s on 16 vCPUs (AMD EPYC).", "Our DFT code, DD-RSH-CAM single point (24 atoms, 54 k-points): 4.2 min on 32 vCPUs (AMD EPYC).", "Our DFT code, DD-RSH-CAM's screened stand-in single point with band energies, 3 runs (24 atoms, 54 k-points): from 7.7 min (bands at 8 k-points) to 15 min (bands at 14 k-points) on 32 vCPUs, summing to 34 min.", "Our DFT code, r²SCAN single point (24 atoms, 18 k-points): 10 s on 4 vCPUs (AMD EPYC).", "Our DFT code, HSE06 single point with band energies, 3 runs (24 atoms, 54 k-points): from 5.7 min (bands at 14 k-points) to 9.5 min (bands at 15 k-points) on 32 vCPUs (AMD EPYC), summing to 22 min.", "Our DFT code, r²SCAN single point with band energies (24 atoms, 75 k-points, bands at 4 k-points): 38 s on 4 vCPUs (AMD EPYC).", "Our DFT code, r²SCAN DFPT permittivity and Born charges with their ground state (24 atoms, 18 k-points): 25 min on 4 vCPUs (AMD EPYC).", "Our DFT code, r²SCAN DFPT Γ-point phonons with their ground state (24 atoms, 18 k-points): 31 min on 16 vCPUs (AMD EPYC).", "pydefect, finite-size charge corrections, 10 runs: 2 s each on 4 vCPUs, summing to 20 s.", "Its runs, timed or not, include those on the perfect crystal, and the semilocal search for the defect's structures."]}}